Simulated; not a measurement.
{"formula": "Zr2CP", "space_group": "R-3m", "property": "relaxed structure and formation energy", "method": {"name": "r²SCAN", "program": "dft", "known_error": "On compounds other than oxides and halides in our tests, it missed measured formation enthalpies by 0.06 eV per atom and volumes by 1.6% on average. Its competing phases and elements may have used any of our builds. Put on one zero, their energies agreed within 0.13 meV per atom in nine of ten, but about one magnetic run in fifty ended in another state."}, "notes": ["A learned potential took the relaxation's first steps, and DFT finished it. No distortion of lower symmetry was looked for, except any that an order of spins or orbitals brings, so the crystal may be unstable against one.", "The hull is built from a list of measured and predicted phases of these elements, in the same method. Most of those were relaxed by a learned potential and then loosely by DFT, which in a few left the potential's cell as it was.", "In our tests the cohesive energies of 22 transition metals missed by 0.4 eV per atom on average, and a compound carries its elements' errors in proportion.", "The states at the Fermi level are averaged over about 0.1 eV.", "The formation energy is relative to ω-Zr (lower in r²SCAN than its usual form), graphite and black P (measured enthalpies usually start from red P or else from white P, which lies higher).", "Our list of phases has no other structure of this formula, so none was compared."], "values": {"formation_energy_eV_per_atom": -1.229, "energy_above_hull_meV_per_atom": 51, "cohesive_energy_eV_per_atom": 6.82, "band_gap_eV": 0.0, "states_at_fermi_level_per_eV_per_atom": 0.32, "unenhanced_sommerfeld_coefficient_mJ_per_K2_per_mol_of_atoms": 0.76, "density_g_per_cm3": 5.96, "volume_Å3_per_atom": 15.7, "magnetic_order": "none", "dimensions_of_bonding": 3, "is_polar": false, "nearest_neighbours_Å": {"Zr–C": 2.38, "Zr–P": 2.64}, "neighbours": {"Zr": "3 C at 2.38 Å, 3 P at 2.64 Å and 9 Zr (3 at 3.25 and 6 at 3.49 Å) [ZrC₃P₃ octahedron, angles 83 to 94°]", "C": "6 Zr at 2.38 Å", "P": "6 Zr at 2.64 Å"}, "lowest_mixture_of_other_formulas": [{"formula": "ZrC", "space_group": "Fm-3m", "share_of_atoms": 0.5, "formation_energy_eV_per_atom": -1.003, "structure_is_from": "the Materials Project"}, {"formula": "ZrP", "space_group": "P6_3/mmc", "share_of_atoms": 0.5, "formation_energy_eV_per_atom": -1.557, "structure_is_from": "the Materials Project"}], "energy_above_that_mixture_meV_per_atom": 51}, "structure": {"cell": {"a": 3.487, "c": 17.901}, "sites": [["Zr", "6c", 0, 0, 0.2622], ["C", "3a", 0, 0, 0], ["P", "3b", 0, 0, 0.5]], "relaxed_in": "r²SCAN", "before_relaxation": {"source": "a calculated one from the Alexandria database", "space_group": "R-3m", "cell": {"a": 3.487, "c": 18.022}, "sites": [["Zr", "6c", 0, 0, 0.2623], ["C", "3a", 0, 0, 0], ["P", "3b", 0, 0, 0.5]]}}, "notes_on_the_results": {"notes": ["Through its 3 C and 3 P, Zr shares edges with 12 Zr, and corners with 6 Zr (Zr–C/P–Zr 180°).", "No lower state came from starting with parallel spins."]}, "run_times": {"relaxation_and_ground_state": ["The learned potential PET-MAD, first guess at the structure, which DFT may not use (4 atoms): 14 s on 4 vCPUs (AMD EPYC).", "r²SCAN single point, 4 runs (4 atoms): from 5 s (500 k-points, light settings) to 8 s (500 k-points, spin-polarised, light settings) on 4 vCPUs (Intel Xeon), summing to 27 s.", "r²SCAN relaxation (4 atoms, 578 k-points, 5 steps): 9 s on 4 vCPUs (Intel Xeon).", "r²SCAN relaxation (4 atoms, 4,000 k-points, 5 steps): 11 s on 16 vCPUs (Intel Xeon).", "r²SCAN single point with band energies (4 atoms, 864 k-points, bands at 396 k-points): 11 s on 4 vCPUs (Intel Xeon).", "Together these used 7.0 vCPU-minutes."]}}